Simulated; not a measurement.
{"formula": "TlAlF4", "space_group": "C2/c", "property": "band gap", "method": {"name": "HSE06, without phonons or spin–orbit coupling, but for the values that name the coupling", "program": "dft", "known_error": "In our tests on ten halides of Tl or Pb, HSE06 without spin–orbit coupling missed the measured gap by 0.3 eV on average, either way."}, "notes": ["HSE06's band edges were sought on its k-mesh, at points where the ground state's bands lie at or near their edges, and where its own levels pointed to a narrower gap. So a place that symmetry doesn't fix is usually taken from those bands, and is only rough.", "The change that spin–orbit coupling makes to the gap is from HSE06 made self-consistent with it.", "In our tests on five halides of Tl or Pb, HSE06's gap with the coupling was 0.4 to 1.0 eV narrower than the measured one.", "Coordinates of k are in the reciprocal axes of the conventional cell."], "structure": {"cell": {"a": 13.588, "b": 5.071, "c": 5.097, "beta": 111.46}, "sites": [["Tl", "4e", 0, 0.2383, 0.25], ["Al", "4c", 0.25, 0.25, 0], ["F", "8f", 0.1126, 0.3133, 0.8568], ["F", "8f", 0.2291, 0.0375, 0.2662]], "relaxed_in": "r²SCAN", "starting_structure": "a calculated one from the Materials Project"}, "values": {"band_gap_eV": 5.5, "gap_type": "indirect", "valence_top_at": "zone-boundary point k = (1, 0, 0)", "conduction_bottom_at": "near k = (0.44, 0.52, −0.44)", "least_direct_gap_eV": 5.6, "least_direct_gap_at": "near k = (0.43, 0.52, −0.41)", "band_gap_with_spin_orbit_eV": 5.27, "least_direct_gap_with_spin_orbit_eV": 5.37}, "ground_state": {"method": "r²SCAN", "program": "dft", "energy_above_hull_meV_per_atom": 0, "band_gap_eV": 4.93, "band_gap_with_spin_orbit_eV": 4.67, "magnetic_order": "none"}, "run_times": {"this_property": ["HSE06 single point with band energies, 2 runs (12 atoms, bands at 5 k-points): 11 s (30 k-points) and 13 s (32 k-points) on 16 vCPUs (AMD EPYC).", "HSE06+SOC single point with band energies (12 atoms, 30 k-points, bands at 5 k-points): 1.9 min on 16 vCPUs (AMD EPYC).", "Together these used 37 vCPU-minutes."]}}